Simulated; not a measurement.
{"formula": "Ca2CuRuO6", "space_group": "P2_1/c", "property": "band gap and magnetic moments under pressure", "method": {"name": "r²SCAN, from cells of slightly less and more volume with the shape and atoms relaxed, at 0 K", "program": "dft", "known_error": "In our tests of r²SCAN on nine mostly stiff crystals without moments, the gap's dE/d ln V was on average 1.0 eV from the measured one and its dE/dP 7 meV per GPa, though a soft crystal's error per GPa can be many times that, and those tests say nothing of a magnet's slopes."}, "notes": ["The remaining notes are on the crystal's structure and ground state.", "r²SCAN binds monovalent Cu in oxides too weakly against divalent Cu and the metal, by about 0.1 eV for each Cu atom in our test against measurement. So it makes Cu₂O unstable against CuO and Cu, though the real one is stable.", "r²SCAN can choose the wrong magnetic order, or give one to a crystal that really has none."], "caution": "The crystal's structure or ground state is in some doubt; see the notes after the results.", "values": {"gap_slope_with_pressure_meV_per_GPa": 9.5, "gap_slope_with_log_volume_eV": -1.56, "least_direct_gap_slope_with_log_volume_eV": -1.11, "log_moment_slope_with_log_volume": -0.05, "hydrostatic_bulk_modulus_GPa": 164}, "structure": {"cell": {"a": 5.322, "b": 5.499, "c": 9.24, "beta": 124.95}, "sites": [["Ca", "4e", 0.2343, 0.0587, 0.7486], ["Cu", "2a", 0, 0, 0], ["Ru", "2d", 0.5, 0, 0.5], ["O", "4e", 0.1582, 0.1977, 0.454], ["O", "4e", 0.2573, 0.7086, 0.451], ["O", "4e", 0.3454, 0.026, 0.2532]], "relaxed_in": "r²SCAN", "starting_structure": "a calculated one from the Alexandria database"}, "ground_state": {"method": "r²SCAN", "program": "dft", "energy_above_hull_meV_per_atom": 31, "band_gap_eV": 0.21, "magnetic_order": "ferrimagnetic"}, "notes_on_the_results": {"notes": ["With 1% less and more volume (steps of 0.01 in ln V), and the shape and atoms relaxed, in the same magnetic order, the pressure changes by +1.68 and −1.60 GPa, which is a bulk modulus of 164 GPa. Each 1% of volume changes a by 0.35%, b by 0.33% and c by 0.34%, and the angles too.", "The r²SCAN gap changes by +16 meV when squeezed and by −16 meV when stretched, so dE/d ln V is −1.56 eV and dE/dP is 9.5 meV per GPa.", "The least direct gap changes by +11 meV when squeezed and by −11 meV when stretched, so its dE/d ln V is −1.11 eV and its dE/dP is 6.8 meV per GPa.", "The integral of the spin density's size, which is 0.36 μB per atom, changes by +0.03% when squeezed and by −0.06% when stretched, so d ln m/d ln V is −0.05. The net moment doesn't change.", "The remaining notes are on the crystal's structure and ground state.", "Without a U, the gap in r²SCAN of a compound with moments on an open d shell can be several times too narrow.", "The ground state leaves out spin–orbit coupling, which is strong on Ru, and can change or remove the moments, and with them the order and any gap."]}, "run_times": {"this_property": ["r²SCAN relaxation in a fixed cell, 7 runs (20 atoms, 200 k-points, spin-polarised): from 21 s (1 step) to 50 s (4 steps) on 16 vCPUs (AMD EPYC), summing to 4.0 min.", "r²SCAN single point with band energies, 3 runs (20 atoms, 200 k-points, bands at 181 k-points, spin-polarised): 31 to 35 s each on 16 vCPUs (AMD EPYC), summing to 98 s.", "Together these used 91 vCPU-minutes."]}}